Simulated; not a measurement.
{"formula": "Ca2Ti6O11N2", "space_group": "Cm", "property": "refractive index and optical absorption", "method": {"name": "r²SCAN by independent particles, moved to HSE06's gap, without excitons, local fields, phonons or spin–orbit coupling", "program": "dft", "known_error": "In our tests on 54 crystals with direct gaps over 1.2 eV, it missed the refractive index measured below the gap by 3% on average, while Abbe numbers were about a quarter too high, and absorption near the edge was often only half the measured."}, "notes": ["The onsets share the error of HSE06's gap. In our tests on 25 oxides of early transition metals to which it gave 2 to 4 eV, HSE06 missed the measured gap, mostly an edge of absorption, by 0.4 eV on average, and was usually too wide.", "The remaining notes are on the crystal's structure and ground state.", "The gap in r²SCAN is typically 20 to 30% too narrow, by our tests."], "caution": "The crystal's structure or ground state is in some doubt; see the notes after the results.", "structure": {"cell": {"a": 14.866, "b": 3.724, "c": 9.449, "beta": 99.84}, "sites": [["Ca", "2a", 0, 0, 0], ["Ca", "2a", 0.0845, 0, 0.5439], ["Ti", "2a", 0.3082, 0, 0.0567], ["Ti", "2a", 0.3652, 0, 0.3818], ["Ti", "2a", 0.4203, 0, 0.7233], ["Ti", "2a", 0.6567, 0, 0.8847], ["Ti", "2a", 0.6896, 0, 0.2466], ["Ti", "2a", 0.7723, 0, 0.5852], ["O", "2a", 0.1827, 0, 0.925], ["O", "2a", 0.2325, 0, 0.242], ["O", "2a", 0.28, 0, 0.5523], ["O", "2a", 0.3824, 0, 0.9298], ["O", "2a", 0.4084, 0, 0.2163], ["O", "2a", 0.4658, 0, 0.5273], ["O", "2a", 0.5949, 0, 0.103], ["O", "2a", 0.6438, 0, 0.4112], ["O", "2a", 0.6786, 0, 0.6941], ["O", "2a", 0.7757, 0, 0.0641], ["O", "2a", 0.8292, 0, 0.3935], ["N", "2a", 0.5352, 0, 0.8248], ["N", "2a", 0.8809, 0, 0.714]], "relaxed_in": "r²SCAN", "starting_structure": "a calculated one from the Alexandria database"}, "values": {"refractive_index_at_long_wavelengths": 2.25, "electronic_permittivity": 5.06, "refractive_index_at_589_nm": 2.34, "refractive_index_at_589_nm_by_polarisation": {"at 26° from c": 2.24, "along b": 2.31, "at 36° from a": 2.47}, "birefringence_at_long_wavelengths": 0.186, "birefringence_at_589_nm": 0.229, "abbe_number": 17, "onset_of_direct_absorption_at_1_per_μm_eV": 3.75, "onset_above_band_gap_eV": 0.07, "onset_of_direct_absorption_at_10_per_μm_eV": 4.0, "direct_absorption_at_589_nm_per_μm": 0, "efficiency_of_an_ideal_solar_cell_0.5_μm_thick_by_direct_absorption_percent": 0.3}, "ground_state": {"method": "r²SCAN", "program": "dft", "energy_above_hull_meV_per_atom": 82, "magnetic_order": "none"}, "notes_on_the_results": {"notes": ["Every transition is moved up by 1.00 eV, which makes the least direct gap 3.73 eV, as in HSE06. The band gap in HSE06 is 3.69 eV, and without phonons nothing is absorbed between the two.", "The transition across r²SCAN's least direct gap, at Γ, is weak: its Kane energy 2|p|²/m is 0.18 eV, as a mean over polarisations. The first transition at that point whose mean Kane energy is 1 eV or more lies 2.04 eV higher.", "Some polarisation reaches 1 per μm at 3.73 eV, and at 4.04 eV all of them do, a spread of 0.31 eV. The first polarisation lies along b and the last at 8° from c, 90° apart. In between, the strongest absorption falls back to 1.7 per μm, at 3.92 eV.", "Up to 11 eV, the mean ε₂, smoothed by 0.1 eV, has peaks of 5.2 at 4.5 eV, 6.6 at 6.5 eV and 6.1 at 8.8 eV.", "The remaining notes are on the crystal's structure and ground state.", "Another structure of this formula, one from the Materials Project in space group Cm too but with its atoms arranged differently, lies 13 meV per atom below the crystal."]}, "run_times": {"this_property": ["HSE06 single point with band energies (21 atoms, 48 k-points, bands at 3 k-points): 45 s on 16 vCPUs (Intel Xeon).", "r²SCAN single point with independent-particle optics (21 atoms, 81 k-points, 182 bands, k·p interpolation between the k-points): 4.7 min on 4 vCPUs (Intel Xeon).", "r²SCAN single point with independent-particle optics (21 atoms, 81 k-points, 1 k-point for the optics, 72 empty bands): 1.8 min on 4 vCPUs (Intel Xeon).", "Together these used 38 vCPU-minutes."]}}